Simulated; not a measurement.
{"formula": "Na2Tl2P2Se6", "space_group": "C2/m", "property": "electric field gradients and quadrupole couplings", "method": {"name": "r²SCAN+rVV10", "program": "dft", "known_error": "In our tests on 74 crystals, 83 quadrupole couplings of various elements lay typically 10% from the measured ones, and within 25% four times in five, though small ones can be far off."}, "notes": ["The gradients are for atoms at rest. Vzz is the tensor's principal value of largest size. A coupling is the size of eQVzz/h, for the isotope's tabulated quadrupole moment Q (Stone, IAEA, INDC(NDS)-0833, 2021). A site's number counts its element's sites in the structure's order.", "Spin–orbit coupling is left out, which can move the gradients at and beside Tl. In our tests it moved some heavy elements' by next to nothing, and Bi's in Bi₂Se₃ by over half.", "We haven't compared a gradient at Tl with measurement, so the known error doesn't cover it.", "The remaining notes are on the crystal's structure and ground state.", "The gap in r²SCAN+rVV10 is typically 20 to 30% too narrow, by our tests."], "caution": "Some of these results are doubtful; see the notes after them.", "structure": {"cell": {"a": 11.962, "b": 7.283, "c": 7.827, "beta": 93.78}, "sites": [["Na", "4g", 0, 0.2366, 0], ["Tl", "4i", 0.3481, 0, 0.3311], ["P", "4i", 0.0221, 0, 0.3622], ["Se", "4i", 0.1358, 0, 0.7942], ["Se", "8j", 0.1218, 0.2491, 0.3279]], "relaxed_in": "r²SCAN+rVV10", "starting_structure": "a calculated one from the Alexandria database"}, "values": {"sites": {"Na": {"Vzz_1e21_V_per_m2": -1.24, "asymmetry": 0.9, "Vzz_axis": "towards a neighbouring Se", "isotope": "23Na", "quadrupole_coupling_size_MHz": 3.11, "highest_NQR_line_MHz": 1.75}, "Tl": {"Vzz_1e21_V_per_m2": 3.46, "asymmetry": 0.23}, "P": {"Vzz_1e21_V_per_m2": -0.147, "asymmetry": 0.56}, "Se1": {"Vzz_1e21_V_per_m2": 46.6, "asymmetry": 0.13}, "Se2": {"Vzz_1e21_V_per_m2": 45.3, "asymmetry": 0.14}}}, "ground_state": {"method": "r²SCAN+rVV10", "program": "dft", "energy_above_hull_meV_per_atom": 69, "magnetic_order": "none"}, "notes_on_the_results": {"notes": ["Where the asymmetry is near 1, Vzz's sign and axis say little."]}, "run_times": {"this_property": ["r²SCAN+rVV10 single point with electric field gradients (12 atoms, 128 k-points): 6 s on 16 vCPUs (AMD EPYC)."]}}